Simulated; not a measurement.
{"formula": "GdInO3", "space_group": "P6_3cm", "property": "vacancy", "of": {"defect": "In vacancy", "charge": 0}, "method": {"name": "r²SCAN supercell, relaxed in a fixed cell", "program": "dft", "known_error": "In 25 pure metals the vacancy's energy was 0.3 eV from the measured one on average and up to 1.1 eV off, and five vacancies other than O's in compounds with a gap were 0.2 to 1.1 eV too low; no alloy or metallic compound was checked, and of magnetic compounds only two oxides, whose O vacancies were 0.3 and 0.9 eV too high."}, "notes": ["It is in a ferrimagnetic supercell of 90 atoms that repeats every 11.0 Å.", "In the compound the chemical potential of In is at most its element's, and wherever it is lower, the vacancy costs less by as much.", "Only the neutral defect was calculated, though in a crystal with a gap a charged one may cost less.", "The remaining notes are on the crystal's structure and ground state.", "The gap of an oxide of Zn, Cd, In or tetravalent Sn in r²SCAN is often half the real one.", "r²SCAN can choose the wrong magnetic order, or give one to a crystal that really has none."], "caution": "Some of these results are doubtful; see the notes after them.", "structure": {"cell": {"a": 6.358, "c": 12.344}, "sites": [["Gd", "2a", 0, 0, 0], ["Gd", "4b", "1/3", "2/3", 0.0363], ["In", "6c", 0.3335, 0, 0.2708], ["O", "2a", 0, 0, 0.3], ["O", "4b", "1/3", "2/3", 0.2452], ["O", "6c", 0.3065, 0, 0.101], ["O", "6c", 0.3611, 0, 0.4392]], "relaxed_in": "r²SCAN", "starting_structure": "a measured one from the Crystallography Open Database"}, "values": {"formation_energy_with_its_atom_put_in_its_element_eV": 8.39, "the_same_with_no_atom_moved_eV": 9.54, "element_as": "tetragonal In (space group I4/mmm)", "change_of_net_moment_muB": -1.0}, "ground_state": {"method": "r²SCAN", "program": "dft", "energy_above_hull_meV_per_atom": 0, "magnetic_order": "ferrimagnetic", "kind_of_order_is_decided_in_this_method": false}, "notes_on_the_results": {"notes": ["Relaxing moves the nearest atoms: 5 O by between 0.52 Å inwards and 0.21 Å outwards. That counts only the distance from the site, and the whole move is up to 1.24 Å. The distances that shorten by 0.4 Å or more, to under 3.6 Å, are 1 O–O from 3.14 to 1.33 Å, 1 Gd–O from 3.59 to 3.16 Å, 1 In–O from 4.09 to 3.10 Å, 1 In–O from 4.22 to 3.20 Å and 2 O–O from 3.53 to 2.95 Å.", "The crystal's gap in r²SCAN is 2.41 eV, and the vacancy leaves 1.0 electrons in it, about 0.3 eV above the valence band, and 1.0 empty states in it, about 1.1 eV above the valence band. Further filled levels lie up to about 0.3 eV above the valence band.", "Many real oxides, nitrides and halides trap a hole on one or two anions beside a cation's vacancy, and a functional without exact exchange tends to spread it. So such a vacancy's empty levels may lie much deeper in the gap, and nothing here shows that it is a shallow acceptor.", "A learned potential (PET-OMat) gave DFT its first guess. It also pushed the atoms around this vacancy to look for other minima, and the lowest that it reached in that way led DFT to the form that counts. Such a search can miss a still lower one. Four further starting structures for DFT had a new bond between two of the vacancy's anions. Those gave no clearly lower form. Also relaxed: the same site from a starting structure with bonded anions, 0.10 eV higher (its largest move is O's 1.32 Å, its shortest new contact is O–O at 1.33 Å and its highest filled level lies about 0.4 eV above the valence band); the same site from a starting structure with bonded anions, 0.28 eV higher (its largest move is O's 1.25 Å and its shortest new contact is O–O at 1.33 Å); the same site from a starting structure with bonded anions, 0.48 eV higher (its largest move is O's 1.39 Å, its shortest new contact is O–O at 1.34 Å and its highest filled level lies about 0.5 eV above the valence band); the same site from its first guess, 0.54 eV higher.", "The remaining notes are on the crystal's structure and ground state.", "Learned potentials relaxed some other structures of this formula and put them higher, and DFT didn't calculate them, so one may still be lower.", "The magnetic order is undecided, since the lowest states are too close to rank with confidence.", "The gap depends on the order: in r²SCAN and on the same k-points, another state, with opposed spins and no net moment, has a gap that is 0.12 eV wider."]}, "run_times": {"this_property": ["The learned potential PET-OMat, relaxations of a supercell with a vacancy (89 atoms, 1 defect position): 46 s on 16 vCPUs (Intel Xeon).", "r²SCAN relaxation in a fixed cell, 7 runs (2×2×2 k-mesh, spin-polarised): from 2.0 min (90 atoms, 5 steps) to 6.1 min (89 atoms, 11 steps) on 16 vCPUs (AMD EPYC), summing to 27 min.", "r²SCAN single point, 5 runs (spin-polarised): from 26 s (30 atoms, 81 k-points) to 5.1 min (89 atoms, 3×3×3 k-mesh) on 16 vCPUs (AMD EPYC), summing to 13 min.", "r²SCAN single point (30 atoms, 24 k-points, spin-polarised): 42 s on 4 vCPUs (AMD EPYC).", "Together these used 11 vCPU-hours.", "Its runs, timed or not, include those on the perfect crystal, but not any shared ones behind its element's energy."]}}